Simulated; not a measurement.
{"formula": "SiO2", "space_group": "P3_221", "property": "point defect", "of": {"defect": "interstitial B"}, "method": {"name": "r²SCAN supercell at one k-point, searched from several starting structures in PBEsol, corrected for its size, and set against HSE06's band edges", "program": "VASP 6.6.1, with our DFT code for the band edges and the permittivity, and pydefect 0.10.1 for the correction", "known_error": "This sort of defect wasn't checked systematically, but donors' levels deeper than 0.1 eV were 0.4 eV from measured ones on average, and anion vacancies' 0.6 eV; formation energies were 0.5 eV off for Schottky and Frenkel pairs, nearly all in halides, and a like calculation of neutral oxygen vacancies was 0.8 eV off."}, "notes": ["Charges from +3 to −3 were calculated, in a supercell of 72 atoms whose images lie 9.8 Å apart. There, at one mean-value k-point, away from Γ, VASP relaxed 25 defect structures with PBEsol, and then, with r²SCAN, the best at each charge that the defect held. A relaxation stops, often at its first step in the second functional, once it is predicted to gain under 4 meV more in the first or 8 meV in the second, and that gain is counted. One that runs out of steps may have up to 50 meV left. The size correction (after Kumagai and Oba) uses a static permittivity of 4.4 to 4.6 by axis.", "Each charge's spin was chosen at a k-point that splits degenerate levels, and in PBEsol unless another came close there, so a higher one may be the true one. Only the nearest neighbours are listed, so longer bonds may be left out.", "The remaining notes are on the crystal's structure and ground state.", "The gap in r²SCAN is typically 20 to 30% too narrow, by our tests."], "caution": "Some of these results are doubtful; see the notes after them.", "values": {"stable_charges": null, "transition_levels": null, "formation_energy_with_fermi_level_at_valence_band_top_eV": null, "formation_energy_with_fermi_level_in_mid_gap_eV": null}, "structure": {"cell": {"a": 4.923, "c": 5.418}, "sites": [["Si", "3a", 0.4693, 0, "2/3"], ["O", "6c", 0.1448, 0.7315, 0.5483]], "relaxed_in": "r²SCAN", "starting_structure": "a measured one from the Crystallography Open Database"}, "ground_state": {"method": "r²SCAN", "program": "our DFT code", "energy_above_hull_meV_per_atom": 0, "magnetic_order": "none"}, "notes_on_the_results": {"notes": ["The band edges are HSE06's, by our DFT code, 7.8 eV apart. Aligned by the mean electrostatic potential, HSE06's valence-band top lies 0.88 eV below r²SCAN's, and its conduction-band bottom 0.30 eV above r²SCAN's, whose gap is 6.60 eV with the supercell's settings. Unless it is said below, a deep level stays put while those edges move, so its depth changes by that edge's shift.", "The defect's levels aren't settled, since at a charge of 0 and −2 the whole cell rearranged. Started from the same rearrangement, the perfect supercell gains nothing that matters in PBEsol, so the rearrangement is the defect's own, and reaches too far for this cell.", "The study goes on without counting those runs of the defect, so none of the numbers below is settled. As the Fermi level rises through the gap, the defect's charge goes from +3 to +1, then 0, then −1. (+3/+1) lies 3.52 eV above the valence-band top and 4.26 eV below the conduction-band bottom. It takes more than one electron at once (negative U), and there the charge +2 lies 0.55 eV higher. (+1/0) lies 3.53 eV above the valence-band top and 4.25 eV below the conduction-band bottom. (0/−1) lies 5.63 eV above the valence-band top and 2.15 eV below the conduction-band bottom.", "At a charge of +3, it has 4 O at 1.52 Å. At a charge of +1, it has 2 O at 1.55 Å. At a charge of 0, with one unpaired electron and 61% of the atoms' spin on one B, it has 1 O at 1.32 Å, and one O atom has moved 0.8 Å off its site. At a charge of −1, it has 1 O at 1.38 Å, and 2 O atoms have moved 0.7 to 0.9 Å off their sites.", "Formation energy, not settled: 5.33 eV with the Fermi level in mid-gap (−5.23 eV at the valence-band top and 3.18 eV at the conduction-band bottom), under the conditions of growth that favour the defect most, with a chemical potential, counted from the element at 0 K, of −0.12 eV for B, in equilibrium with elemental Si and solid B₆O from the Materials Project. Where the energy is below zero, the defect would form until it had moved the Fermi level.", "At a charge of +1 the defect can capture an electron from the conduction-band bottom, which frees 4.25 eV. Its luminescence isn't settled, since its levels aren't, so these numbers are only for information. The atoms then rearrange, by 16.8 amu^½ Å in mass-weighted distance, and give 3.93 eV to phonons, so the emission peaks at 0.32 eV. Of that relaxation, 0.36 eV is the correction for the cell's size, mostly for the ions' polarisation beyond it. The motion and its forces are only those within the cell. An atom moves by 1.5 Å or more, so that distance is too long if a like site lies nearer. By the forces that set off that motion, the phonons' mean energy is 38 meV, and so the Huang–Rhys factor is 104. That makes the band 0.91 eV wide at half its height in the cold, and 1.15 eV at 300 K. The two states' parabolas cross 0.01 eV up, which is the classical barrier to capture without light. Any error in HSE06's gap passes into these energies.", "At a charge of 0, −2 and −3 at least one starting structure didn't settle, or rearranged the whole cell, and is left out.", "These further numbers aren't settled. States at a charge of 0 and −2 aren't counted, since the whole cell rearranged. If they are counted, then by r²SCAN's own states, at +3, +2, +1, 0, −1, −2 and −3, (+3/0) lies 3.35 eV above the valence-band top, (0/−1) lies 1.64 eV below the conduction-band bottom and (−1/−2) lies 0.30 eV below the conduction-band bottom. The formation energy in mid-gap is then 4.82 eV, under the conditions of growth that favour the defect most.", "No functional gave this defect settled charges or levels, so there are none to compare. The defect wasn't calculated in DD-RSH-CAM.", "Across a series of dopants between the atoms in this crystal, r²SCAN and HSE06 agree on the trend of the levels that both give as values. Among 7 dopants, 26 pairs of those levels have the same charges and lie at least 5% of the gap apart in some functional, and both put 26 of these pairs in the same order. That leaves out any level that one of them doesn't settle, on which they may agree less. On whether a dopant can turn positive, negative, both or neither anywhere in the gap, they agree for 8 of the 8 whose stable charges both give. DD-RSH-CAM has too few of those levels to be compared."]}, "run_times": {"this_property": ["Our DFT code, r²SCAN single point (9 atoms, 5×5×5 k-mesh): 3 s on 4 vCPUs (AMD EPYC).", "Our DFT code, HSE06 single point with band energies (9 atoms, 4×4×4 k-mesh, bands at 3 k-points): 11 s on 16 vCPUs (AMD EPYC).", "Our DFT code, r²SCAN single point with band energies (9 atoms, 180 k-points, bands at 4 k-points): 4 s on 4 vCPUs (AMD EPYC).", "Our DFT code, r²SCAN DFPT Γ-point phonons, permittivity and Born charges with their ground state (9 atoms, 5×5×5 k-mesh, further k-points of its own for the field's response): 11 s on 16 vCPUs (AMD EPYC).", "pydefect, finite-size charge corrections, 30 runs: 2 to 3 s each on 4 vCPUs, summing to 75 s.", "Its runs, timed or not, include those on the perfect crystal, and any on an element, but not those behind its hull of competing phases."]}}